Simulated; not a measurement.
{"material": "amorphous SiTiO₄ on Si", "family": "amorphous insulators on silicon, germanium and other cubic channels", "design": {"channel": "Si", "host": "Si", "guest": "Ti", "share": 0.5, "nitrogen": 0}, "what": "one periodic stack of amorphous SiTiO₄ and Si(001), with two interfaces", "formula": "Ti20O96Si108", "method": "A stack is periodic, with two abrupt interfaces on Si(001), and has no native oxide, interlayer, hydrogen or fixed charge. The insulator has just enough extra anions to take the electrons of the faces' cut bonds. The insulator was melted and quenched between the faces by the learned potential PET-MAD, with every mass set to 25 u, under restraints that keep the channel whole, its back bonds free of anions, the anions apart and the film unpolarised. Then r²SCAN relaxed it for up to about eight steps at one k-point, with the channel's inner planes held, and lined up the two sides by the potentials at their atoms. The insulator's edges are medians over 6 cells of the glass alone, which PET-MAD quenched and r²SCAN relaxed. They are from PBE0 with 1/ε∞ of exact exchange, in one snapshot of PET-MAD's zero-point and 300 K vibrations. The channel's edges are HSE06's at r²SCAN's lattice, with the valence edge raised as spin–orbit coupling raises r²SCAN's. The code is our DFT code, but for the channel's lattice and spin–orbit shift and the glass's ε∞, which are VASP's.", "check_against_measurements": {"summary": "This method failed its check, against internal photoemission from one group on 12 channels and photoemission from seven groups on silicon. Between channels, a change in the insulator's conduction edge over the channel's valence edge was 0.68 eV off (root mean square), where 0.5 was allowed and predicting no change gives 0.70. A change of insulator was 0.69 eV off for electrons, against 0.64, and 0.87 for holes, against 0.92. Without silica, both were about twice as far off as predicting no change. Against internal photoemission, the conduction edges of insulators other than silica lay 0.5 eV too low on silicon, on average, and 0.5 eV too high on germanium. Barriers for holes were 0.7 eV too high on average, and Al₂O₃'s and HfO₂'s on silicon 0.9 to 2.3 eV too high. Nine of the alloy channels weren't compared, SiGe among them. The channel's gap, which the barrier for electrons subtracts, is unchecked, as are the density, the permittivity and the bonds.", "properties": {}}, "caveats": ["The potential feels no long-range field, and it sets where the ions near the interface end up, and so the interface's dipole. Melting eight pairs again in r²SCAN moved their mean barriers by up to 0.7 eV, and the standard errors leave that out.", "A stack has a gap if r²SCAN gives it over 0.3 eV at its one k-point. The others are averaged in, and the mean is unsound if they are the majority.", "By our own rule, a cell is partly crystallised if its cations' strongest Bragg peak is over half a perfect crystal's. Glassy ones have 0.15 to 0.4 of it, and some lie between.", "The hybrid's gaps of these glasses can miss those of real films by about 2 eV either way. Silica's is 9.9 eV against a measured 8.9 (Afanas'ev and Stesmans, 2000)."], "against_photoemission": "This very pair wasn't compared. In the check's Si₀.₆Hf₀.₄O₂ on Si, the insulator's conduction edge over the channel's valence edge is 0.28 eV above one group's measured value, and the barrier for holes is 1.22 eV above one group's measured value. In the check's SiO₂ on Si, the insulator's conduction edge over the channel's valence edge is 0.11 eV below the median of 3 series of measurements (whose values span 0.2 eV), and the barrier for holes is 1.13 eV above the median of 5 series of measurements (whose values span 0.5 eV). In the check's TiO₂ on Si, the barrier for holes is 1.13 eV above one group's measured value. This design may miss by another amount.", "this_stack": {"electron_barrier_ev": null, "hole_barrier_ev": null, "r2scan_gap_at_one_k_point_ev": 0.087}, "mean_of_all_stacks": {"electron_barrier_ev": null, "hole_barrier_ev": null, "percent_with_a_gap": 40.0}, "partly_crystallised": false, "strongest_bragg_peak_of_the_cations": 0.245, "mean_atom_of_the_channel_faces": {"bonds_to_insulator_anions": 2.125, "bonds_to_insulator_cations": 0.0, "bonds_along_the_face": 0.0, "share_with_under_four_bonds": 0.0}, "largest_force_left_ev_angstrom": 0.428, "quench_ps": 13.8, "structure_from_learned_potential": {"lattice_angstrom": [[10.88, 0.0, 0.0], [0.0, 10.88, 0.0], [0.0, 0.0, 31.168]], "sites_fractional": [["Si", 0.9774, 0.9758, 0.4304], ["Si", 0.2526, 0.2766, 0.4406], ["Si", 0.0092, 0.5088, 0.441], ["Si", 0.2776, 0.7848, 0.429], ["Si", 0.4964, 0.9939, 0.4398], ["Si", 0.7091, 0.2124, 0.4403], ["Si", 0.4642, 0.4784, 0.4414], ["Si", 0.7693, 0.7797, 0.434], ["Si", 0.1244, 0.384, 0.3932], ["Si", 0.3684, 0.1285, 0.3983], ["Si", 0.1217, 0.8743, 0.3881], ["Si", 0.375, 0.6224, 0.3931], ["Si", 0.6178, 0.3736, 0.3987], ["Si", 0.8661, 0.128, 0.394], ["Si", 0.6226, 0.8806, 0.3921], ["Si", 0.8756, 0.6253, 0.3953], ["Si", 0.9984, 0.252, 0.3511], ["Si", 0.251, 0.0063, 0.3496], ["Si", 0.9965, 0.7447, 0.3482], ["Si", 0.2503, 0.5015, 0.3486], ["Si", 0.4959, 0.2503, 0.352], ["Si", 0.7495, 0.0013, 0.3484], ["Si", 0.5025, 0.748, 0.3497], ["Si", 0.7468, 0.4976, 0.3526], ["Si", 0.125, 0.125, 0.3054], ["Si", 0.375, 0.375, 0.3054], ["Si", 0.125, 0.625, 0.3054], ["Si", 0.375, 0.875, 0.3054], ["Si", 0.625, 0.125, 0.3054], ["Si", 0.875, 0.375, 0.3054], ["Si", 0.625, 0.625, 0.3054], ["Si", 0.875, 0.875, 0.3054], ["Si", 0.0, 0.0, 0.2618], ["Si", 0.25, 0.25, 0.2618], ["Si", 0.0, 0.5, 0.2618], ["Si", 0.25, 0.75, 0.2618], ["Si", 0.5, 0.0, 0.2618], ["Si", 0.75, 0.25, 0.2618], ["Si", 0.5, 0.5, 0.2618], ["Si", 0.75, 0.75, 0.2618], ["Si", 0.125, 0.375, 0.2182], ["Si", 0.375, 0.125, 0.2182], ["Si", 0.125, 0.875, 0.2182], ["Si", 0.375, 0.625, 0.2182], ["Si", 0.625, 0.375, 0.2182], ["Si", 0.875, 0.125, 0.2182], ["Si", 0.625, 0.875, 0.2182], ["Si", 0.875, 0.625, 0.2182], ["Si", 0.0, 0.25, 0.1745], ["Si", 0.25, 0.0, 0.1745], ["Si", 0.0, 0.75, 0.1745], ["Si", 0.25, 0.5, 0.1745], ["Si", 0.5, 0.25, 0.1745], ["Si", 0.75, 0.0, 0.1745], ["Si", 0.5, 0.75, 0.1745], ["Si", 0.75, 0.5, 0.1745], ["Si", 0.125, 0.125, 0.1309], ["Si", 0.375, 0.375, 0.1309], ["Si", 0.125, 0.625, 0.1309], ["Si", 0.375, 0.875, 0.1309], ["Si", 0.625, 0.125, 0.1309], ["Si", 0.875, 0.375, 0.1309], ["Si", 0.625, 0.625, 0.1309], ["Si", 0.875, 0.875, 0.1309], ["Si", 0.001, 0.0012, 0.0844], ["Si", 0.2482, 0.2467, 0.0844], ["Si", 0.0086, 0.4991, 0.0873], ["Si", 0.259, 0.7416, 0.0873], ["Si", 0.4966, 0.9976, 0.0851], ["Si", 0.7596, 0.2363, 0.0891], ["Si", 0.5044, 0.4932, 0.0913], ["Si", 0.7515, 0.7537, 0.0882], ["Si", 0.1242, 0.3756, 0.0391], ["Si", 0.3792, 0.128, 0.0393], ["Si", 0.1405, 0.8742, 0.046], ["Si", 0.3854, 0.6069, 0.0451], ["Si", 0.6288, 0.363, 0.0526], ["Si", 0.8673, 0.1191, 0.0368], ["Si", 0.6231, 0.8661, 0.042], ["Si", 0.8883, 0.6357, 0.0478], ["Si", 0.9541, 0.2919, 0.9994], ["Si", 0.2658, 0.9844, 0.9963], ["Si", 0.01, 0.7624, 0.0018], ["Si", 0.2949, 0.4597, 0.9988], ["Si", 0.5217, 0.2605, 0.9981], ["Si", 0.7024, 0.0159, 0.994], ["Si", 0.551, 0.6859, 0.0055], ["Si", 0.7593, 0.4939, 0.0172], ["O", 0.2352, 0.7531, 0.4775], ["O", 0.3352, 0.2153, 0.8219], ["Ti", 0.3978, 0.2657, 0.8707], ["Ti", 0.4876, 0.1483, 0.6861], ["O", 0.194, 0.5306, 0.7492], ["O", 0.6872, 0.2161, 0.5758], ["O", 0.4926, 0.9506, 0.4915], ["O", 0.1644, 0.0678, 0.5512], ["Ti", 0.4173, 0.4997, 0.5399], ["O", 0.7982, 0.2545, 0.9013], ["O", 0.8537, 0.2954, 0.6301], ["O", 0.6048, 0.3794, 0.7773], ["O", 0.0892, 0.821, 0.8903], ["O", 0.385, 0.4853, 0.8188], ["O", 0.9247, 0.402, 0.4644], ["O", 0.9113, 0.1196, 0.5434], ["O", 0.8413, 0.6278, 0.8218], ["O", 0.5313, 0.2195, 0.631], ["O", 0.9197, 0.7701, 0.7588], ["O", 0.2615, 0.5229, 0.534], ["Si", 0.1527, 0.3351, 0.6556], ["O", 0.304, 0.7426, 0.912], ["Si", 0.6107, 0.6031, 0.6106], ["O", 0.07, 0.3772, 0.6974], ["Si", 0.5929, 0.9473, 0.7509], ["O", 0.9602, 0.0039, 0.761], ["O", 0.4439, 0.2777, 0.7208], ["O", 0.4709, 0.3445, 0.5593], ["O", 0.5034, 0.7042, 0.9567], ["O", 0.2718, 0.9268, 0.6071], ["O", 0.1957, 0.1936, 0.6594], ["O", 0.7483, 0.5198, 0.894], ["Ti", 0.9028, 0.9187, 0.6367], ["Ti", 0.2011, 0.8501, 0.8406], ["O", 0.5913, 0.334, 0.9546], ["O", 0.6618, 0.5881, 0.9939], ["O", 0.9545, 0.8673, 0.9693], ["O", 0.1601, 0.8843, 0.7853], ["O", 0.3735, 0.8989, 0.9737], ["O", 0.718, 0.9456, 0.9471], ["O", 0.25, 0.3144, 0.8955], ["O", 0.3811, 0.8881, 0.4294], ["O", 0.1471, 0.397, 0.8255], ["O", 0.4768, 0.1, 0.5569], ["Ti", 0.2157, 0.0283, 0.6584], ["Si", 0.1474, 0.9393, 0.5765], ["O", 0.1698, 0.2443, 0.4835], ["O", 0.5966, 0.0514, 0.7129], ["Si", 0.1249, 0.379, 0.877], ["O", 0.5082, 0.5211, 0.7209], ["O", 0.2591, 0.4398, 0.6506], ["Si", 0.1079, 0.9932, 0.7553], ["O", 0.8601, 0.914, 0.6921], ["O", 0.1523, 0.1289, 0.7708], ["Ti", 0.1746, 0.6323, 0.9234], ["Ti", 0.1691, 0.1743, 0.8256], ["O", 0.0815, 0.5028, 0.899], ["Si", 0.7405, 0.6357, 0.8609], ["O", 0.5183, 0.0034, 0.791], ["O", 0.0595, 0.9744, 0.6203], ["Ti", 0.0644, 0.1413, 0.5134], ["O", 0.2708, 0.5263, 0.9525], ["Si", 0.6725, 0.8886, 0.902], ["O", 0.518, 0.8732, 0.904], ["O", 0.1583, 0.0371, 0.8531], ["O", 0.3619, 0.3731, 0.4555], ["O", 0.1113, 0.6299, 0.5941], ["Si", 0.9353, 0.2014, 0.907], ["Ti", 0.7659, 0.6446, 0.5255], ["O", 0.4574, 0.1213, 0.886], ["Ti", 0.2088, 0.6006, 0.6425], ["O", 0.3918, 0.3488, 0.9904], ["O", 0.6517, 0.4609, 0.6185], ["Si", 0.5454, 0.9759, 0.5379], ["O", 0.9214, 0.356, 0.5472], ["O", 0.8772, 0.8765, 0.4485], ["Ti", 0.6918, 0.3156, 0.6382], ["Si", 0.8357, 0.3739, 0.5043], ["O", 0.9102, 0.7612, 0.6205], ["Si", 0.8656, 0.9021, 0.7439], ["O", 0.4951, 0.5359, 0.4894], ["O", 0.7416, 0.7608, 0.8896], ["O", 0.9527, 0.5331, 0.7514], ["O", 0.6134, 0.6757, 0.6558], ["O", 0.1669, 0.0129, 0.9575], ["O", 0.0891, 0.6726, 0.9701], ["Si", 0.0711, 0.5131, 0.7201], ["O", 0.9971, 0.2493, 0.9513], ["O", 0.6654, 0.9783, 0.8611], ["Ti", 0.6836, 0.3704, 0.9103], ["O", 0.6085, 0.6179, 0.8363], ["O", 0.3268, 0.7098, 0.6476], ["Si", 0.5523, 0.3791, 0.7285], ["O", 0.1427, 0.9676, 0.7054], ["O", 0.7299, 0.63, 0.7435], ["O", 0.0767, 0.3424, 0.6107], ["O", 0.7419, 0.4842, 0.515], ["O", 0.7984, 0.0212, 0.6098], ["O", 0.5398, 0.8143, 0.7341], ["Ti", 0.5924, 0.666, 0.7135], ["Si", 0.4166, 0.8065, 0.9357], ["Ti", 0.0425, 0.9423, 0.9261], ["O", 0.9259, 0.6597, 0.5425], ["O", 0.6064, 0.1101, 0.4499], ["O", 0.9353, 0.0553, 0.9041], ["O", 0.3102, 0.74, 0.5526], ["O", 0.1978, 0.6722, 0.8339], ["O", 0.0737, 0.5853, 0.4794], ["Si", 0.9386, 0.3787, 0.5983], ["O", 0.6597, 0.3303, 0.6954], ["Si", 0.9625, 0.6474, 0.5929], ["O", 0.6924, 0.0044, 0.5354], ["Ti", 0.5453, 0.4702, 0.8214], ["O", 0.6966, 0.6736, 0.5768], ["Si", 0.532, 0.2216, 0.5767], ["Ti", 0.1631, 0.6778, 0.5208], ["Ti", 0.2292, 0.5353, 0.805], ["O", 0.5518, 0.3636, 0.8687], ["O", 0.7336, 0.9229, 0.7653], ["O", 0.0288, 0.2607, 0.8704], ["O", 0.8467, 0.3987, 0.9879], ["Ti", 0.3902, 0.7849, 0.5955], ["O", 0.3736, 0.0359, 0.6777], ["O", 0.0964, 0.8302, 0.5481], ["O", 0.0867, 0.6156, 0.6826], ["Ti", 0.496, 0.9906, 0.8491], ["O", 0.9054, 0.5195, 0.611], ["O", 0.6064, 0.1289, 0.988], ["O", 0.7154, 0.7319, 0.4803], ["Si", 0.8598, 0.6382, 0.7696], ["O", 0.5212, 0.8734, 0.5745], ["O", 0.3578, 0.8929, 0.8443], ["O", 0.0442, 0.0309, 0.4732], ["O", 0.758, 0.2554, 0.4889], ["Si", 0.7796, 0.0914, 0.5636], ["O", 0.4748, 0.6021, 0.5884]]}, "structure_after_r2scan": {"lattice_angstrom": [[10.88, 0.0, 0.0], [0.0, 10.88, 0.0], [0.0, 0.0, 31.168]], "sites_fractional": [["Si", 0.9813, 0.9796, 0.4299], ["Si", 0.2542, 0.2786, 0.4387], ["Si", 0.0136, 0.5151, 0.4406], ["Si", 0.2784, 0.7901, 0.4293], ["Si", 0.5001, 0.9982, 0.439], ["Si", 0.7108, 0.2186, 0.439], ["Si", 0.4641, 0.48, 0.4399], ["Si", 0.7723, 0.7837, 0.4322], ["Si", 0.1254, 0.3881, 0.3928], ["Si", 0.369, 0.1305, 0.3979], ["Si", 0.1236, 0.8774, 0.3877], ["Si", 0.3737, 0.6255, 0.3935], ["Si", 0.6181, 0.3769, 0.3978], ["Si", 0.8692, 0.1325, 0.3945], ["Si", 0.6245, 0.8831, 0.3915], ["Si", 0.876, 0.626, 0.3953], ["Si", 0.0001, 0.2542, 0.3507], ["Si", 0.2533, 0.0074, 0.3492], ["Si", 0.9979, 0.7463, 0.3483], ["Si", 0.2522, 0.5035, 0.3482], ["Si", 0.4962, 0.2511, 0.3515], ["Si", 0.7526, 0.0036, 0.3485], ["Si", 0.5029, 0.7495, 0.3497], ["Si", 0.7481, 0.4986, 0.3519], ["Si", 0.125, 0.125, 0.3054], ["Si", 0.375, 0.375, 0.3054], ["Si", 0.125, 0.625, 0.3054], ["Si", 0.375, 0.875, 0.3054], ["Si", 0.625, 0.125, 0.3054], ["Si", 0.875, 0.375, 0.3054], ["Si", 0.625, 0.625, 0.3054], ["Si", 0.875, 0.875, 0.3054], ["Si", 0.0, 0.0, 0.2618], ["Si", 0.25, 0.25, 0.2618], ["Si", 0.0, 0.5, 0.2618], ["Si", 0.25, 0.75, 0.2618], ["Si", 0.5, 0.0, 0.2618], ["Si", 0.75, 0.25, 0.2618], ["Si", 0.5, 0.5, 0.2618], ["Si", 0.75, 0.75, 0.2618], ["Si", 0.125, 0.375, 0.2182], ["Si", 0.375, 0.125, 0.2182], ["Si", 0.125, 0.875, 0.2182], ["Si", 0.375, 0.625, 0.2182], ["Si", 0.625, 0.375, 0.2182], ["Si", 0.875, 0.125, 0.2182], ["Si", 0.625, 0.875, 0.2182], ["Si", 0.875, 0.625, 0.2182], ["Si", 0.0, 0.25, 0.1745], ["Si", 0.25, 0.0, 0.1745], ["Si", 0.0, 0.75, 0.1745], ["Si", 0.25, 0.5, 0.1745], ["Si", 0.5, 0.25, 0.1745], ["Si", 0.75, 0.0, 0.1745], ["Si", 0.5, 0.75, 0.1745], ["Si", 0.75, 0.5, 0.1745], ["Si", 0.125, 0.125, 0.1309], ["Si", 0.375, 0.375, 0.1309], ["Si", 0.125, 0.625, 0.1309], ["Si", 0.375, 0.875, 0.1309], ["Si", 0.625, 0.125, 0.1309], ["Si", 0.875, 0.375, 0.1309], ["Si", 0.625, 0.625, 0.1309], ["Si", 0.875, 0.875, 0.1309], ["Si", 0.0011, 0.0011, 0.0842], ["Si", 0.2455, 0.2503, 0.0838], ["Si", 0.0086, 0.5004, 0.0862], ["Si", 0.2604, 0.7393, 0.0867], ["Si", 0.4966, 0.9963, 0.0847], ["Si", 0.7559, 0.2391, 0.0882], ["Si", 0.5021, 0.4948, 0.0906], ["Si", 0.7521, 0.7527, 0.0874], ["Si", 0.1223, 0.3796, 0.0357], ["Si", 0.3771, 0.1302, 0.0394], ["Si", 0.14, 0.8717, 0.0458], ["Si", 0.3839, 0.6035, 0.0421], ["Si", 0.6258, 0.3664, 0.0507], ["Si", 0.8665, 0.1208, 0.0365], ["Si", 0.623, 0.8637, 0.0406], ["Si", 0.8875, 0.6353, 0.0456], ["Si", 0.9475, 0.2941, 0.9978], ["Si", 0.2632, 0.9855, 0.9979], ["Si", 0.0129, 0.76, 0.0005], ["Si", 0.2974, 0.4576, 0.9922], ["Si", 0.517, 0.2556, 0.9985], ["Si", 0.7038, 0.018, 0.9947], ["Si", 0.5491, 0.6851, 0.0025], ["Si", 0.7559, 0.4961, 0.0146], ["O", 0.2351, 0.7705, 0.4791], ["O", 0.3857, 0.1824, 0.8442], ["Ti", 0.4255, 0.2687, 0.9065], ["Ti", 0.4936, 0.1736, 0.6873], ["O", 0.1726, 0.5358, 0.7566], ["O", 0.6895, 0.2303, 0.574], ["O", 0.4955, 0.9573, 0.491], ["O", 0.1665, 0.0791, 0.5547], ["Ti", 0.4207, 0.5146, 0.5385], ["O", 0.8032, 0.2675, 0.8972], ["O", 0.8511, 0.31, 0.6302], ["O", 0.6125, 0.4044, 0.7758], ["O", 0.0831, 0.8133, 0.8931], ["O", 0.3951, 0.5024, 0.8072], ["O", 0.9369, 0.4047, 0.4654], ["O", 0.913, 0.1336, 0.5409], ["O", 0.8304, 0.6468, 0.8189], ["O", 0.5343, 0.2357, 0.6298], ["O", 0.9182, 0.7864, 0.7565], ["O", 0.2648, 0.5435, 0.5321], ["Si", 0.1468, 0.3473, 0.6575], ["O", 0.3003, 0.7676, 0.9094], ["Si", 0.6141, 0.6231, 0.6086], ["O", 0.0604, 0.394, 0.6974], ["Si", 0.5973, 0.9709, 0.7522], ["O", 0.9749, 0.0167, 0.7653], ["O", 0.4428, 0.3007, 0.7218], ["O", 0.4731, 0.3597, 0.5586], ["O", 0.4971, 0.7078, 0.9541], ["O", 0.2727, 0.939, 0.6126], ["O", 0.1852, 0.2047, 0.664], ["O", 0.7474, 0.5352, 0.8909], ["Ti", 0.9043, 0.9353, 0.638], ["Ti", 0.2145, 0.8476, 0.8512], ["O", 0.577, 0.3224, 0.9483], ["O", 0.6573, 0.5846, 0.9885], ["O", 0.9565, 0.8668, 0.9685], ["O", 0.1559, 0.8798, 0.7967], ["O", 0.3741, 0.9051, 0.9751], ["O", 0.719, 0.9549, 0.9465], ["O", 0.2475, 0.2918, 0.9018], ["O", 0.3863, 0.889, 0.4287], ["O", 0.1819, 0.3865, 0.8321], ["O", 0.4796, 0.1154, 0.5545], ["Ti", 0.2182, 0.0415, 0.6658], ["Si", 0.1496, 0.9528, 0.5814], ["O", 0.1729, 0.2417, 0.4818], ["O", 0.6017, 0.0769, 0.7143], ["Si", 0.1327, 0.3698, 0.8815], ["O", 0.5057, 0.543, 0.717], ["O", 0.257, 0.4483, 0.6526], ["Si", 0.1234, 0.9981, 0.7672], ["O", 0.8695, 0.944, 0.6938], ["O", 0.1811, 0.122, 0.7888], ["Ti", 0.1726, 0.6377, 0.9192], ["Ti", 0.2155, 0.1623, 0.8439], ["O", 0.0819, 0.4943, 0.9005], ["Si", 0.7316, 0.6539, 0.8587], ["O", 0.5204, 0.0225, 0.792], ["O", 0.0624, 0.9897, 0.6254], ["Ti", 0.0702, 0.1408, 0.5128], ["O", 0.2803, 0.5346, 0.9465], ["Si", 0.6653, 0.911, 0.9006], ["O", 0.5151, 0.8868, 0.9042], ["O", 0.1726, 0.0263, 0.8701], ["O", 0.363, 0.3746, 0.4544], ["O", 0.1172, 0.6411, 0.5978], ["Si", 0.9347, 0.2024, 0.9055], ["Ti", 0.7782, 0.6587, 0.524], ["O", 0.4609, 0.1206, 0.9136], ["Ti", 0.2138, 0.6118, 0.646], ["O", 0.3823, 0.3354, 0.9776], ["O", 0.6543, 0.4809, 0.6175], ["Si", 0.5474, 0.9889, 0.5372], ["O", 0.9157, 0.3702, 0.5483], ["O", 0.8812, 0.8791, 0.4466], ["Ti", 0.69, 0.3346, 0.638], ["Si", 0.8391, 0.3836, 0.5032], ["O", 0.9145, 0.7764, 0.6218], ["Si", 0.8734, 0.9248, 0.7458], ["O", 0.4966, 0.5408, 0.4876], ["O", 0.7332, 0.7845, 0.884], ["O", 0.9345, 0.548, 0.748], ["O", 0.6125, 0.701, 0.6528], ["O", 0.1652, 0.0167, 0.9589], ["O", 0.0912, 0.671, 0.9675], ["Si", 0.062, 0.5269, 0.7222], ["O", 0.9938, 0.2488, 0.9503], ["O", 0.6526, 0.0147, 0.8638], ["Ti", 0.6919, 0.3838, 0.9115], ["O", 0.5998, 0.6264, 0.8353], ["O", 0.3362, 0.7176, 0.6488], ["Si", 0.5505, 0.4041, 0.7284], ["O", 0.168, 0.9822, 0.7169], ["O", 0.7225, 0.6569, 0.7401], ["O", 0.0755, 0.3529, 0.6115], ["O", 0.7507, 0.5011, 0.5104], ["O", 0.8043, 0.0378, 0.6088], ["O", 0.5421, 0.8418, 0.7321], ["Ti", 0.5856, 0.6915, 0.7108], ["Si", 0.4166, 0.8186, 0.9356], ["Ti", 0.0433, 0.9464, 0.9262], ["O", 0.9388, 0.6711, 0.5433], ["O", 0.6096, 0.1148, 0.4488], ["O", 0.9315, 0.0559, 0.9029], ["O", 0.3081, 0.7597, 0.5551], ["O", 0.2063, 0.66, 0.8454], ["O", 0.076, 0.5993, 0.4777], ["Si", 0.9381, 0.3925, 0.5989], ["O", 0.6547, 0.3487, 0.6945], ["Si", 0.9691, 0.6621, 0.5946], ["O", 0.6948, 0.0169, 0.5349], ["Ti", 0.5459, 0.4725, 0.8235], ["O", 0.7047, 0.6873, 0.5747], ["Si", 0.5345, 0.2358, 0.5755], ["Ti", 0.1617, 0.6916, 0.521], ["Ti", 0.2326, 0.5337, 0.8098], ["O", 0.5537, 0.3675, 0.8712], ["O", 0.7394, 0.9468, 0.7658], ["O", 0.0365, 0.2554, 0.8705], ["O", 0.8362, 0.3982, 0.9826], ["Ti", 0.3913, 0.8015, 0.5973], ["O", 0.38, 0.0616, 0.677], ["O", 0.0963, 0.8443, 0.553], ["O", 0.095, 0.632, 0.6867], ["Ti", 0.483, 0.0297, 0.8501], ["O", 0.9093, 0.5342, 0.6118], ["O", 0.6093, 0.1322, 0.9892], ["O", 0.7186, 0.7429, 0.4797], ["Si", 0.8507, 0.6582, 0.7673], ["O", 0.5214, 0.8896, 0.5749], ["O", 0.3656, 0.9125, 0.843], ["O", 0.0501, 0.0255, 0.4741], ["O", 0.7579, 0.2677, 0.4873], ["Si", 0.7822, 0.1063, 0.5624], ["O", 0.4798, 0.6196, 0.5854]]}, "definitions": "The barrier for holes is the channel's valence edge less the insulator's, and that for electrons is the insulator's conduction edge less the channel's. By our own rule, the glass's valence edge passes over one filled level for every 20 anions, which in oxides usually puts it 0.2 to 0.7 eV under the highest, and with nitrogen can put it further. Its conduction edge passes over up to as many empty levels that are spread over fewer than ten atoms.", "notes_on_the_results": {"why_null": "Most of this design's stacks have no gap, so charge can cross their interfaces and pin the line-up. The mean barriers are left null, as are those of each stack with no gap."}, "run_times": ["r²SCAN and HSE06 on the channel's crystal in our DFT code (8 atoms): 26 s on 16 vCPUs (Intel Xeon).", "melt, quench and vibrations of the glass with PET-MAD, 6 runs (108 atoms): 1,523 to 1,794 s each on 4 vCPUs (AMD EPYC).", "r²SCAN relaxation of the glass in our DFT code, 6 runs (108 atoms): 120 to 545 s each on 16 vCPUs (AMD EPYC, Intel Xeon).", "levels of the glass in our DFT code, once with HSE06 and twice with dielectric-dependent PBE0, 6 runs (108 atoms): 301 to 599 s each on 16 vCPUs (AMD EPYC, Intel Xeon).", "melt and quench of the insulator on the channel with PET-MAD, 10 runs (224 atoms): 562 to 3,390 s each on 16 vCPUs (AMD EPYC, Intel Xeon).", "r²SCAN relaxation of the stack in our DFT code, 10 runs (224 atoms): 168 to 427 s each on 16 vCPUs (AMD EPYC, Intel Xeon)."]}